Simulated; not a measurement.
{"formula": "HgCd2O3", "space_group": "R-3m", "property": "point defect", "of": {"defect": "interstitial Hg"}, "method": {"name": "r²SCAN supercell at one k-point, searched from several starting structures in PBEsol, relaxed in VASP, given its energies by single points in our DFT code, corrected for its size, and set against HSE06's band edges", "program": "VASP 6.6.1 for the supercells' structures, with our DFT code for their energies, our DFT code for the band edges and the permittivity, and pydefect 0.10.1 for the correction", "known_error": "This sort of defect wasn't checked systematically, but donors' levels deeper than 0.1 eV were 0.4 eV from measured ones on average, and anion vacancies' 0.6 eV; formation energies were 0.5 eV off for Schottky and Frenkel pairs, nearly all in halides, and a like calculation of neutral oxygen vacancies was 0.8 eV off. All those tests but the oxygen vacancies' had VASP's energies for the supercells, and not our DFT code's. The cells weren't relaxed again in our DFT code, which would usually change the energies only slightly."}, "notes": ["Charges from +2 to 0 were calculated, in a supercell of 54 atoms whose images lie 10.3 Å apart. There, at one mean-value k-point, away from Γ, VASP relaxed eight defect structures with PBEsol, and then, with r²SCAN, the best at each charge that the defect held. A relaxation stops, often at its first step in the second functional, once it is predicted to gain under 4 meV more in the first or 8 meV in the second, and that gain is counted. One that runs out of steps may have up to 50 meV left. The size correction (after Kumagai and Oba) uses a static permittivity of 11.8 to 12.6 by axis.", "Only its likeliest places were calculated, so a lower one may have been missed. Only the nearest neighbours are listed, so longer bonds may be left out.", "The remaining notes are on the crystal's structure and ground state.", "The gap of an oxide of Zn, Cd, In or tetravalent Sn in r²SCAN is often half the real one."], "caution": "Some of these results are doubtful; see the notes after them.", "structure": {"cell": {"a": 3.42, "c": 26.827}, "sites": [["Hg", "3a", 0, 0, 0], ["Cd", "6c", 0, 0, 0.2161], ["O", "3b", 0, 0, 0.5], ["O", "6c", 0, 0, 0.0736]], "relaxed_in": "r²SCAN", "starting_structure": "a calculated one from the Alexandria database"}, "values": {"host_band_gap_eV": 1.31, "stable_charges": [2, 1, 0], "further_charges_may_be_stable": true, "transition_levels": [{"charges": "+2/+1", "above_valence_band_eV": 1.24, "below_conduction_band_eV": 0.07, "kind": "shallow donor"}, {"charges": "+1/0", "above_valence_band_eV": 1.3, "below_conduction_band_eV": 0.02, "kind": "shallow donor"}], "formation_energy_with_fermi_level_at_valence_band_top_eV": {"+2": 0.61, "+1": 1.85, "0": 3.15}, "formation_energy_with_fermi_level_in_mid_gap_eV": 1.92, "growth_for_these_energies": {"chemical_potentials_from_elements_at_0_K_eV": {"Hg": 0.0}, "in_equilibrium_with": ["the phases into which the crystal would decompose, in its place", "elemental Hg", "solid CdO from the Materials Project", "solid HgCdO₂ from the Materials Project"]}}, "ground_state": {"method": "r²SCAN", "program": "our DFT code", "energy_above_hull_meV_per_atom": 7, "magnetic_order": "none"}, "notes_on_the_results": {"notes": ["Aligned by the mean electrostatic potential, HSE06's valence-band top lies 0.66 eV below r²SCAN's, and its conduction-band bottom 0.26 eV above r²SCAN's, whose gap is 0.39 eV with the supercell's settings. These values leave out spin–orbit coupling, which widens the ground state's gap by 0.03 eV. Unless it is said below, a deep level stays put while those edges move, so its depth changes by that edge's shift.", "The formation energies and levels are from single points in our DFT code with r²SCAN, at the same k-point, on the structures that VASP relaxed: the perfect cell's and the defect's at charges of +2, +1 and 0. The elements' energies are our DFT code's too, as the chemical potentials are. The structures, the spins, the orbitals that decide which states count and the band masses are VASP's. So are r²SCAN's own gap and band edges above.", "The level (+2/+1) is shallow: no deeper state of its electron was found by a search that began in PBEsol, and a hydrogen-like model with a calculated band mass of 0.2 free-electron masses binds it by roughly 0.074 eV. The level (+1/0) is shallow: no deeper state of its electron was found by a search that began in PBEsol, and a hydrogen-like model with a calculated band mass of 0.2 free-electron masses binds it by roughly 0.019 eV.", "At a charge of +2, it has 2 O at 2.08 Å, and one Cd atom has moved 0.8 Å away from it.", "At a charge of 0 it or the atoms near it can rearrange, but the best such structure that was found misses being stable by 0.00 eV where it comes nearest: it has 3 O at 2.46 Å and 3 Hg at 2.68 Å.", "By these energies the crystal can't form from O₂ at 1000 K and 1 bar (−1.10 eV for O), so, of the growths that its competing phases allow, the one that needs the least of that gas is taken, whether or not it is the best. These energies put the crystal 7 meV per atom above its competing phases of other formulas, which is within the functional's error, so it is taken as level with them, which narrows the chemical potentials' range or fixes them.", "No run was made at a negative charge, since the search stops where PBEsol shows no level of the defect's own for more electrons, so such a state isn't ruled out."]}, "run_times": {"this_property": ["Our DFT code, r²SCAN single point, 5 runs: from 15 s (6 atoms, 98 k-points) to 37 s (55 atoms, 1 k-point, spin-polarised, charged cell) on 4 vCPUs (Intel Xeon), summing to 2.4 min.", "Our DFT code, HSE06 single point with band energies, 2 runs (6 atoms, 169 k-points): 24 s (bands at 1 k-point) and 40 s (bands at 3 k-points) on 16 vCPUs (AMD EPYC).", "Our DFT code, r²SCAN single point with band energies (6 atoms, 432 k-points, bands at 4 k-points): 6 s on 4 vCPUs (AMD EPYC).", "Our DFT code, r²SCAN DFPT Γ-point phonons, permittivity and Born charges with their ground state (6 atoms, 512 k-points, 1,352-point k-mesh for the density and further k-points of its own for the field's response): 15 min on 4 vCPUs (Intel Xeon Platinum 8488C).", "pydefect, finite-size charge corrections, 10 runs: 2 s each on 4 vCPUs, summing to 20 s.", "Its runs, timed or not, include those on the perfect crystal, and any on an element, but not those behind its hull of competing phases."]}}